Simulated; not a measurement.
{"formula": "BN", "space_group": "P6_3/mmc", "property": "vacancy", "of": {"defect": "N vacancy", "charge": 0}, "method": {"name": "r²SCAN+rVV10 supercell, relaxed in a fixed cell", "program": "dft", "known_error": "In 25 pure metals the vacancy's energy was 0.3 eV from the measured one on average and up to 1.1 eV off, and five vacancies other than O's in compounds with a gap were 0.2 to 1.1 eV too low; no alloy or metallic compound was checked, and of magnetic compounds only two oxides, whose O vacancies were 0.3 and 0.9 eV too high."}, "notes": ["Only the neutral defect was calculated, though in a crystal with a gap a charged one may cost less.", "The remaining notes are on the crystal's structure and ground state.", "The gap in r²SCAN+rVV10 is typically 20 to 30% too narrow, by our tests."], "caution": "Some of these results are doubtful; see the notes after them.", "structure": {"cell": {"a": 2.499, "c": 7.006}, "sites": [["B", "2c", "1/3", "2/3", 0.25], ["N", "2b", 0, 0, 0.25]], "relaxed_in": "r²SCAN+rVV10", "starting_structure": "a calculated one from the Materials Project"}, "values": {"formation_energy_with_its_atom_put_in_its_element_eV": null, "element_as": null, "change_of_net_moment_muB": null}, "ground_state": {"method": "r²SCAN+rVV10", "program": "dft", "energy_above_hull_meV_per_atom": 14, "magnetic_order": "none"}, "notes_on_the_results": {"notes": ["Another defect let the crystal relax to a form that is 10 meV per atom lower, so the crystal is unstable at 0 K, and these numbers are for the undistorted form.", "Its energy isn't settled. Of the 39 atoms over 5.2 Å away, it moves 17 by more than the 0.5 Å that is allowed. The largest such move is B's 1.45 Å, so the supercell may be too small for it, or the crystal unstable. With the atom put back, the supercell doesn't return to the crystal's state, but stays 16.14 eV above it. In a supercell of 96 atoms that repeats every 10.3 Å, the calculation gave 7.16 eV for the vacancy, against N₂ molecules. Relaxed again without the vacancy, the supercell stays 16.14 eV above the undistorted crystal, so the vacancy is set against the undistorted one, with only 0.05 eV taken off for that. The cell's net moment changed by 1.00 μB. A lone vacancy's energy in this crystal may be very different, so nothing here counts as a value. A learned potential (PET-OMat) gave DFT its first guess.", "The remaining notes are on the crystal's structure and ground state.", "The crystal lies 14 meV per atom above another structure of this formula, a measured one (COD 9008997) in space group P6_3/mmc too but with its atoms arranged differently."]}, "run_times": {"this_property": ["The learned potential PET-OMat, relaxations of a supercell with a vacancy (95 atoms, 1 defect position): 3.3 min on 16 vCPUs (AMD EPYC).", "r²SCAN+rVV10 relaxation in a fixed cell, 3 runs (95 atoms, 2×2×2 k-mesh): from 25 s (spin-polarised, 4 steps) to 38 s (10 steps) on 16 vCPUs, summing to 92 s.", "r²SCAN+rVV10 relaxation in a fixed cell, 2 runs (95 atoms, 2×2×2 k-mesh, spin-polarised, 4 steps): 4 s each on one H100 GPU.", "r²SCAN+rVV10 relaxation in a fixed cell, 2 runs (2×2×2 k-mesh): 67 s (95 atoms, 10 steps) and 4.4 min (96 atoms, 27 steps) on 4 vCPUs (Intel Xeon 6975P-C).", "r²SCAN+rVV10 single point (95 atoms, 2×2×2 k-mesh, spin-polarised): 3 s on one H100 GPU.", "r²SCAN+rVV10 single point, 2 runs: 16 s (96 atoms, 16 k-points) and 17 s (95 atoms, 2×2×2 k-mesh, spin-polarised) on 16 vCPUs (AMD EPYC).", "r²SCAN+rVV10 single point, 9 runs: from 2 s (4 atoms, 192 k-points) to 7.3 min (95 atoms, 16 k-points, spin-polarised) on 4 vCPUs, summing to 15 min.", "Together these used 2.8 vCPU-hours and 11 s of an H100.", "Its runs, timed or not, include those on the perfect crystal, but not any shared ones behind its element's energy."]}}